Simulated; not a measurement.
{"material": "amorphous Y₀.₈Zr₀.₂O₀.₉₇N₀.₄₂ on GaN", "family": "amorphous insulators on GaN and silicon carbide", "design": {"channel": "GaN", "host": "Y", "guest": "Zr", "share": 0.2, "nitrogen": 0.3}, "what": "one cell of amorphous Y₀.₈Zr₀.₂O₀.₉₇N₀.₄₂", "formula": "Y33Zr8N17O40", "method": "Quenched from the melt with the learned potential PET-MAD, which also gave the vibrations, and relaxed with its cell in r²SCAN (our DFT code). The gap with vibrations is from one snapshot, so its difference from the gap at rest is noisy. A gap is at Γ. It passes over one filled level for every 20 anions, and up to as many empty ones that are spread over fewer than ten atoms. The optical permittivity is from r²SCAN in VASP.", "check_against_measurements": {"summary": "Barriers for holes were compared with 18 photoemission values from three groups, mostly of simple oxides on GaN. A change of insulator within one group's values was 0.63 eV off, against 1.03 eV for predicting no change, but among the metal oxides alone it was hardly better than predicting no change. Barriers for electrons failed the same check (1.6 eV off, no better than no change), and oxynitrides, the interface's own dipole and the other properties are unchecked.", "properties": {"barrier for holes": {"bar": "missed, with an error in a change of 0.63 eV, where 0.5 was allowed and predicting no change gives 1.03", "least_change_taken_as_resolved": "0.65 eV"}}, "failed": {"barrier for electrons": "an error in a change of 1.63 eV, against a bar of 0.50 and 1.60 for predicting no change"}}, "known_limit": "Against 12 measured cases on GaN and SiC, ten of this method's conduction edges were within about 0.8 eV, as often high as low. MgO's was about 3 eV too low, and that of an oxide of Al and Ti 1.5 eV too high. So a change in the barrier for electrons between insulators was no better than predicting none.", "caveats": ["By our own rule, a cell is partly crystallised if its cations' strongest Bragg peak is over half a perfect crystal's. Glassy ones have 0.15 to 0.4 of it, and some lie between.", "The hybrid's gaps of these glasses can miss those of real films by about 2 eV either way. Silica's is 9.9 eV against a measured 8.9 (Afanas'ev and Stesmans, 2000), and MgO's barriers on GaN are 2.3 eV for holes and 0.1 for electrons, against a measured 1.2 and 2.8 (Supardan and colleagues, 2019)."], "quench_ps": 13.8, "partly_crystallised": false, "density_g_cm3": 5.154, "optical_permittivity_zz": 4.921, "gap_ev": {"r2scan": 2.787, "hse06": 3.453, "dielectric_dependent_pbe0": 3.844, "dielectric_dependent_pbe0_with_vibrations": 3.654}, "cations": {"Y": {"anions_around": 6.121, "median_bond_angstrom": 2.328}, "Zr": {"anions_around": 5.375, "median_bond_angstrom": 2.133}}, "largest_force_left_ev_angstrom": 0.046, "structure_from_learned_potential": {"lattice_angstrom": [[11.444, 0.0, 0.0], [0.0, 11.444, 0.0], [0.0, 0.0, 11.444]], "sites_fractional": [["N", 0.5427, 0.5637, 0.2331], ["Y", 0.8035, 0.1329, 0.023], ["Y", 0.9648, 0.5008, 0.3825], ["Y", 0.2128, 0.9214, 0.7865], ["N", 0.6687, 0.4931, 0.9698], ["O", 0.8887, 0.3099, 0.3179], ["Zr", 0.4552, 0.641, 0.3806], ["Y", 0.0064, 0.1755, 0.7996], ["Y", 0.3022, 0.2534, 0.7702], ["Y", 0.9437, 0.7544, 0.5743], ["O", 0.0696, 0.5866, 0.5448], ["N", 0.8961, 0.315, 0.9588], ["Y", 0.3485, 0.0626, 0.2677], ["Y", 0.4398, 0.4981, 0.6389], ["N", 0.843, 0.0664, 0.8411], ["O", 0.8296, 0.5483, 0.2408], ["O", 0.831, 0.6134, 0.4893], ["O", 0.7785, 0.7979, 0.2817], ["Y", 0.7902, 0.4196, 0.1007], ["O", 0.6023, 0.3211, 0.3983], ["Y", 0.5295, 0.3529, 0.9519], ["Y", 0.226, 0.7247, 0.5753], ["O", 0.7524, 0.0351, 0.247], ["O", 0.9831, 0.076, 0.6186], ["N", 0.4973, 0.0251, 0.3986], ["Zr", 0.0819, 0.466, 0.6739], ["O", 0.1175, 0.5312, 0.8405], ["O", 0.2618, 0.1075, 0.45], ["N", 0.5571, 0.6773, 0.5313], ["Y", 0.9459, 0.2335, 0.5099], ["Zr", 0.5822, 0.6216, 0.0558], ["O", 0.5414, 0.7858, 0.3134], ["Y", 0.0631, 0.228, 0.2491], ["O", 0.8084, 0.8915, 0.5024], ["N", 0.0018, 0.8581, 0.2024], ["O", 0.9149, 0.8116, 0.9743], ["Y", 0.4936, 0.0333, 0.9462], ["O", 0.1834, 0.0982, 0.7266], ["O", 0.238, 0.3907, 0.6369], ["N", 0.6463, 0.4341, 0.6813], ["Zr", 0.4205, 0.0442, 0.5562], ["Y", 0.2841, 0.3082, 0.4539], ["O", 0.2856, 0.6752, 0.3798], ["Zr", 0.1319, 0.0108, 0.5302], ["N", 0.6529, 0.2767, 0.1313], ["Y", 0.7546, 0.8576, 0.8926], ["O", 0.382, 0.424, 0.0613], ["O", 0.667, 0.9919, 0.0064], ["Y", 0.6141, 0.273, 0.5743], ["O", 0.8453, 0.8135, 0.725], ["O", 0.7663, 0.1681, 0.5208], ["Y", 0.9911, 0.6913, 0.8548], ["N", 0.9631, 0.3334, 0.6822], ["O", 0.4016, 0.4689, 0.4392], ["O", 0.9629, 0.103, 0.1263], ["O", 0.1935, 0.1201, 0.1334], ["N", 0.3433, 0.6473, 0.7144], ["N", 0.4017, 0.1989, 0.9407], ["Y", 0.1414, 0.7768, 0.3025], ["N", 0.3223, 0.2762, 0.2573], ["N", 0.5705, 0.971, 0.6451], ["N", 0.2983, 0.9093, 0.6026], ["O", 0.0284, 0.0964, 0.39], ["O", 0.2357, 0.9077, 0.2028], ["Y", 0.7955, 0.011, 0.6577], ["Y", 0.7241, 0.2078, 0.3106], ["Y", 0.3246, 0.819, 0.0505], ["Y", 0.616, 0.8802, 0.4685], ["N", 0.163, 0.2901, 0.907], ["Y", 0.4752, 0.7984, 0.7252], ["Zr", 0.0835, 0.9712, 0.1003], ["O", 0.9451, 0.5632, 0.01], ["Y", 0.6309, 0.9056, 0.1829], ["O", 0.0965, 0.78, 0.7155], ["Y", 0.8066, 0.4132, 0.7992], ["O", 0.632, 0.7314, 0.8011], ["Y", 0.8929, 0.7116, 0.1351], ["Zr", 0.0445, 0.4129, 0.9732], ["O", 0.1606, 0.8862, 0.9666], ["Y", 0.7104, 0.628, 0.6593], ["N", 0.0749, 0.856, 0.4663], ["O", 0.385, 0.899, 0.8714], ["O", 0.0951, 0.348, 0.419], ["O", 0.8941, 0.5704, 0.7386], ["O", 0.4501, 0.9633, 0.1154], ["O", 0.1213, 0.3808, 0.1319], ["Y", 0.2342, 0.5183, 0.2062], ["O", 0.4241, 0.2275, 0.6021], ["O", 0.4087, 0.4179, 0.8133], ["O", 0.0707, 0.5997, 0.2682], ["Y", 0.7082, 0.6415, 0.3455], ["Y", 0.4986, 0.371, 0.2482], ["Y", 0.3111, 0.5623, 0.8952], ["O", 0.6947, 0.7543, 0.0668], ["Zr", 0.2747, 0.2628, 0.0542], ["O", 0.2344, 0.6451, 0.0751], ["O", 0.4424, 0.682, 0.9753], ["Y", 0.8985, 0.9473, 0.3381]]}, "structure_after_r2scan": {"lattice_angstrom": [[11.758, -0.733, -0.096], [-0.733, 11.361, -0.157], [-0.096, -0.157, 11.002]], "sites_fractional": [["N", 0.5424, 0.6, 0.2136], ["Y", 0.8056, 0.1077, 0.033], ["Y", 0.9478, 0.5115, 0.4038], ["Y", 0.2308, 0.9595, 0.8223], ["N", 0.6902, 0.4741, 0.969], ["O", 0.8582, 0.2842, 0.3145], ["Zr", 0.4481, 0.6575, 0.3564], ["Y", 0.0197, 0.1779, 0.8199], ["Y", 0.3089, 0.2575, 0.7417], ["Y", 0.9349, 0.7744, 0.5984], ["O", 0.0703, 0.5937, 0.5613], ["N", 0.9359, 0.2969, 0.019], ["Y", 0.3706, 0.0494, 0.2943], ["Y", 0.4051, 0.5159, 0.6015], ["N", 0.8593, 0.0542, 0.856], ["O", 0.8207, 0.5255, 0.2498], ["O", 0.8266, 0.6198, 0.5038], ["O", 0.758, 0.7743, 0.2907], ["Y", 0.7874, 0.3877, 0.1066], ["O", 0.6103, 0.3658, 0.3658], ["Y", 0.5501, 0.3491, 0.8698], ["Y", 0.2201, 0.7543, 0.5912], ["O", 0.7206, 0.0037, 0.2739], ["O", 0.9737, 0.0966, 0.621], ["N", 0.5267, 0.0768, 0.4258], ["Zr", 0.116, 0.4668, 0.6695], ["O", 0.1241, 0.5431, 0.8375], ["O", 0.2826, 0.12, 0.4759], ["N", 0.5526, 0.6384, 0.5051], ["Y", 0.9349, 0.2407, 0.5122], ["Zr", 0.5843, 0.6002, 0.0125], ["O", 0.4993, 0.8259, 0.3263], ["Y", 0.008, 0.2393, 0.2195], ["O", 0.8166, 0.919, 0.4998], ["N", 0.9925, 0.8372, 0.2124], ["O", 0.9359, 0.8214, 0.9786], ["Y", 0.5148, 0.0699, 0.0008], ["O", 0.172, 0.1072, 0.7217], ["O", 0.2449, 0.3747, 0.591], ["N", 0.679, 0.4284, 0.7041], ["Zr", 0.4572, 0.0479, 0.5966], ["Y", 0.2415, 0.2857, 0.3958], ["O", 0.2755, 0.6878, 0.3814], ["Zr", 0.1242, 0.0452, 0.541], ["N", 0.6536, 0.2183, 0.0997], ["Y", 0.7674, 0.8423, 0.8947], ["O", 0.4513, 0.4443, 0.0179], ["O", 0.6606, 0.9575, 0.0013], ["Y", 0.625, 0.2997, 0.5585], ["O", 0.7956, 0.8238, 0.7052], ["O", 0.756, 0.183, 0.5368], ["Y", 0.0351, 0.6994, 0.8764], ["N", 0.9751, 0.3519, 0.6884], ["O", 0.3559, 0.4633, 0.3588], ["O", 0.9484, 0.0579, 0.1531], ["O", 0.1445, 0.0885, 0.9853], ["N", 0.3261, 0.6441, 0.7046], ["N", 0.3904, 0.1908, 0.9178], ["Y", 0.1349, 0.7957, 0.3168], ["N", 0.34, 0.2245, 0.2161], ["N", 0.5829, 0.952, 0.6536], ["N", 0.3268, 0.9201, 0.6504], ["O", 0.0632, 0.1453, 0.3974], ["O", 0.2248, 0.9242, 0.1979], ["Y", 0.7859, 0.0215, 0.6679], ["Y", 0.6732, 0.1816, 0.3058], ["Y", 0.3288, 0.8171, 0.0633], ["Y", 0.6301, 0.9097, 0.4541], ["N", 0.1901, 0.3341, 0.8912], ["Y", 0.4667, 0.805, 0.7678], ["Zr", 0.0585, 0.9352, 0.0782], ["O", 0.9508, 0.5509, 0.0016], ["Y", 0.6229, 0.8514, 0.1714], ["O", 0.0951, 0.8148, 0.7268], ["Y", 0.8402, 0.4497, 0.8148], ["O", 0.6121, 0.6973, 0.8282], ["Y", 0.881, 0.6843, 0.1389], ["Zr", 0.0795, 0.4312, 0.9974], ["O", 0.1663, 0.8358, 0.9711], ["Y", 0.6981, 0.6286, 0.6704], ["N", 0.0764, 0.8789, 0.4805], ["O", 0.3933, 0.9173, 0.9066], ["O", 0.0827, 0.3862, 0.3812], ["O", 0.8826, 0.6276, 0.7591], ["O", 0.4593, 0.9609, 0.1454], ["O", 0.1537, 0.3542, 0.1468], ["Y", 0.1967, 0.5241, 0.2611], ["O", 0.4843, 0.2193, 0.6717], ["O", 0.4203, 0.4333, 0.7725], ["O", 0.0464, 0.6134, 0.2787], ["Y", 0.694, 0.5983, 0.358], ["Y", 0.4795, 0.3896, 0.2165], ["Y", 0.3206, 0.5394, 0.9], ["O", 0.7157, 0.7302, 0.0551], ["Zr", 0.2655, 0.2296, 0.0303], ["O", 0.2123, 0.5792, 0.0714], ["O", 0.4364, 0.6933, 0.9771], ["Y", 0.8888, 0.9412, 0.3241]]}, "run_times": ["r²SCAN and HSE06 on the channel's crystal in our DFT code (4 atoms): 11 s on 16 vCPUs (Intel Xeon).", "melt, quench and vibrations of the glass with PET-MAD, 6 runs (98 atoms): 1,436 to 1,898 s each on 4 vCPUs (AMD EPYC).", "r²SCAN relaxation of the glass in our DFT code, 6 runs (98 atoms): 156 to 462 s each on 16 vCPUs (AMD EPYC, Intel Xeon).", "levels of the glass in our DFT code, once with HSE06 and twice with dielectric-dependent PBE0, 6 runs (98 atoms): 207 to 1,014 s each on 16 vCPUs (AMD EPYC).", "melt and quench of the insulator on the channel with PET-MAD, 10 runs (283 atoms): 673 to 2,018 s each on 16 vCPUs (AMD EPYC, Intel Xeon).", "r²SCAN relaxation of the stack in our DFT code, 10 runs (373 atoms): 338 to 889 s each on 16 vCPUs (AMD EPYC, Intel Xeon)."]}